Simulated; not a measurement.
{"formula": "Na2AmAtO6", "space_group": "R-3", "property": "refractive index and optical absorption", "method": {"name": "r²SCAN by independent particles, moved to HSE06's gap, without excitons, local fields, phonons or spin–orbit coupling", "program": "dft", "known_error": "We have no test on magnets, and in our tests on 54 other crystals with direct gaps over 1.2 eV, it missed the refractive index measured below the gap by 3% on average."}, "notes": ["Spin–orbit coupling, which is left out, splits a partly filled f shell, and may change the gap and this spectrum markedly.", "The onsets share the error of HSE06's gap. We have no test on such magnets, and in our tests on four magnetic dioxides of actinides HSE06 missed the measured gap by 0.3 eV on average.", "The remaining notes are on the crystal's structure and ground state.", "Nearly all the compounds of Am and At from which the hull is built are copies of like elements' compounds, so a missing competing phase is likelier than usual.", "Spin–orbit coupling, left out unless a result names it, is strong in At. In our r²SCAN tests it raised four astatides' formation energies by 0.2 eV per At atom, lowered KAtF₄'s by as much, and narrowed the astatides' gaps by up to 0.9 eV.", "A partly filled 5f shell has several states in r²SCAN, and a calculation can end in one that is up to 0.1 eV per atom above the lowest, with another gap and another ranking of the magnetic orders. In our tests against measurement, r²SCAN bound trivalent americium too weakly, by about 0.8 eV for each Am atom, and tetravalent by 0.4. So it can make americium divalent where it really isn't.", "r²SCAN puts the filled 5f levels of americium too high and the empty ones too low, so the real gap may be much wider than r²SCAN's, as it was by 1.5 to 2 eV in our tests of three dioxides.", "With spin–orbit coupling a gap in r²SCAN is usually too narrow, so it needn't be nearer the real one than the gap without.", "r²SCAN can choose the wrong magnetic order, or give one to a crystal that really has none."], "caution": "Some of these results are doubtful; see the notes after them.", "structure": {"cell": {"a": 5.782, "c": 14.486}, "sites": [["Na", "6c", 0, 0, 0.2402], ["Am", "3a", 0, 0, 0], ["At", "3b", 0, 0, 0.5], ["O", "18f", -0.0019, 0.4038, 0.2482]], "relaxed_in": "r²SCAN", "starting_structure": "a guess, made by putting other elements into another crystal's structure, with its cell estimated from like compounds, by learned potentials and a fit to DFT's volumes"}, "values": {"refractive_index_at_long_wavelengths": 2.74, "electronic_permittivity": 7.49, "refractive_index_at_589_nm": 3.67, "refractive_index_at_589_nm_by_polarisation": {"across c": 3.46, "along c": 4.06}, "birefringence_at_long_wavelengths": 0.137, "birefringence_at_589_nm": 1.128, "abbe_number": null, "onset_of_direct_absorption_at_1_per_μm_eV": 1.74, "onset_above_band_gap_eV": 0.33, "onset_of_direct_absorption_at_10_per_μm_eV": 1.93, "direct_absorption_at_589_nm_per_μm": 40, "efficiency_of_an_ideal_solar_cell_0.5_μm_thick_by_direct_absorption_percent": 21.7}, "ground_state": {"method": "r²SCAN", "program": "dft", "energy_above_hull_meV_per_atom": 46, "magnetic_order": "antiferromagnetic"}, "notes_on_the_results": {"notes": ["Every transition is moved up by 0.70 eV, which makes the least direct gap 1.71 eV, as in HSE06. The band gap in HSE06 is 1.41 eV, and without phonons nothing is absorbed between the two.", "The transition across r²SCAN's least direct gap is forbidden or nearly so: its Kane energy 2|p|²/m is under 0.01 eV. No transition at that point up to 3.0 eV higher has a mean Kane energy of 1 eV.", "Some polarisation reaches 1 per μm at 1.73 eV, and at 1.83 eV all of them do, a spread of 0.10 eV.", "Up to 9 eV, the mean ε₂, smoothed by 0.1 eV, has 5 peaks, of which the lowest in energy and the most prominent are 12 at 2.1 eV, 4.3 at 3.4 eV, 5.8 at 5.5 eV and 4.6 at 7.2 eV.", "Light of 589 nm lies above the direct gap, so the index there is the real part of a complex one, which we haven't tested and which can change fast with the wavelength. The mean index doesn't rise from 656 nm to 486, where it is 3.93 and 2.04, so it has no Abbe number.", "Sunlight (AM1.5G) offers 32.5 mA/cm² above the band gap of 1.41 eV, of which a film 500 nm thick on a mirror, with no reflection at its front, absorbs 21.4 by direct transitions. With only the radiative loss of a perfect absorber with that gap, a film's efficiency would be 21.7%. With so indirect a gap a real film also absorbs with a phonon's help, as silicon does, and could be far more efficient.", "In a magnet one shift for all transitions is crude, and those within an ion's own shell, which colour many such crystals, are missing. Its magnetic order, with its orbitals, has less symmetry than the given structure, and so adds to any difference between polarisations. Domains, or warmth, would average that part out. With Am and At, spin–orbit coupling could lower the edge by anything from almost nothing to about 1.2 eV, and no value from this spectrum is corrected for that. If p, d or f levels of Am and At form a band edge, spin–orbit coupling mixes them, which can brighten a weak or forbidden transition, though not one that parity forbids, and can shrink the spread between polarisations. r²SCAN misplaces the f levels of Am, so the transitions from or to them are unreliable.", "The order of its spins splits polarisations that the given structure makes alike, so the spread of the onsets is unsure, and the birefringence may owe something to that order.", "The remaining notes are on the crystal's structure and ground state.", "The ground state's moments on americium are the spins alone, without the orbital moments that spin–orbit coupling brings. The real moments on americium, and their order, may be quite different, or they may vanish."]}, "run_times": {"this_property": ["HSE06 single point with band energies, 2 runs (20 atoms, 24 k-points, bands at 6 k-points, spin-polarised): 4.7 to 6.8 min each on 16 vCPUs.", "PBEsol+U single point, 2 runs (20 atoms, 12 k-points, spin-polarised): 29 to 77 s each on 4 vCPUs (Intel Xeon).", "PBEsol+U search for the lowest filling of the orbitals (20 atoms, 12 k-points, spin-polarised, light settings): 3.9 min on 4 vCPUs (Intel Xeon).", "r²SCAN single point with independent-particle optics, 2 runs (20 atoms, 168 k-points, spin-polarised): 3.0 min (1 k-point for the optics, 50 empty bands) and 32 min (85 empty bands, k·p interpolation between the k-points) on 16 vCPUs (Intel Xeon).", "Together these used 13 vCPU-hours."]}}